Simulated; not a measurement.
{"formula": "K3Na3VI8", "space_group": "R-3m", "property": "magnetic ordering temperature, exchange couplings and magnons", "method": {"name": "r²SCAN+U+rVV10 (U = 1 eV on V) fit to collinear orders' energies, with a classical Monte Carlo", "program": "The DFT code and UppASD 6.0.2", "known_error": "On oxides and fluorides with a U it was mostly too low, and came within a quarter of the measured ordering temperature for 7 of 9 in our first test but only 1 of 11 in a second, where it gave 0.1 to 2 times the measured one, and it was far too high for a ferromagnetic iodide."}, "notes": ["These values belong to the calculated collinear order, which may well not be the real one, and another order would have others.", "The couplings are from the energies of collinear orders, with the relaxed crystal held. 6 runs were made, in cells of up to 30 atoms. The k-meshes have 8 to 16 points.", "The model leaves out anisotropy, which can hold a collinear order against a small gain.", "The Curie–Weiss temperature is much rougher than an ordering temperature, and can have the wrong sign where couplings compete.", "A coupling's neighbours are the number of such pairs that an atom of its first site has, on average.", "With the same couplings, quantum spins S would have mean-field and Curie–Weiss temperatures (S + 1)/S times as large as these classical ones.", "With a U the couplings and magnons may still be too strong. Classical spins order too low, which can hide that in the temperature.", "The values leave out spin–orbit coupling.", "The remaining notes are on the crystal's structure and ground state.", "In our tests on five chlorides and bromides, the gap in r²SCAN with a U was up to 1.5 eV too narrow.", "r²SCAN+U+rVV10 can choose the wrong magnetic order, or give one to a crystal that really has none."], "caution": "Some of these results are doubtful; see the notes after them.", "structure": {"cell": {"a": 9.151, "c": 23.944}, "sites": [["K", "9d", 0.5, 0, 0.5], ["Na", "9e", 0.5, 0, 0], ["V", "3a", 0, 0, 0], ["I", "6c", 0, 0, 0.2585], ["I", "18h", 0.153, 0.847, 0.0688]], "relaxed_in": "r²SCAN+U+rVV10 (U = 1 eV on V)", "starting_structure": "a calculated one from the Alexandria database"}, "values": {"curie_temperature_K": null, "mean_field_temperature_K": null, "curie_weiss_temperature_K": -1.2, "model_keeps_the_order": false, "magnon_bandwidth_meV": null, "mean_spins_with_what_they_induce_μB": {"V": 3.0}, "chief_couplings": [{"pair": "V–V", "distance_Å": 9.15, "neighbours": 6, "J_meV": -0.04}, {"pair": "V–V", "distance_Å": 9.57, "neighbours": 6, "J_meV": -0.01}]}, "ground_state": {"method": "r²SCAN+U+rVV10", "program": "dft", "energy_above_hull_meV_per_atom": 30, "magnetic_order": "ferromagnetic", "kind_of_order_is_decided_in_this_method": false}, "notes_on_the_results": {"notes": ["They are fitted to E = −Σ J e·e over pairs of unit vectors, so a positive J favours parallel spins. There are 2 couplings, out to 9.6 Å, which take in those of longer bonds. The fit misses the energies by 0.00 meV per spin, where those energies span 0.20 meV per spin. One of the orders lies 0.20 meV per spin below the calculated order.", "All of one atom's couplings add up to: V −0.30 meV.", "Cooled in UppASD, the model ends in a spiral or canted state, 0.21 meV per spin below this order. In that state the V–V pairs at 9.15 Å that are parallel in this order have a mean cosine of −0.48, and the V–V pairs at 9.57 Å that are parallel in this order have a mean cosine of −0.12.", "In a classical Monte Carlo (UppASD) the cooled state orders at 0.15 K, against 0.43 K in mean field. Since that state isn't the collinear order that was calculated, neither of its temperatures is given as a value. Many other orders have almost the same energy, and the order in which the simulated sample began may only be frozen in, so the Monte Carlo's figure is an upper bound.", "The remaining notes are on the crystal's structure and ground state.", "The magnetic order is undecided, since the lowest states are too close to rank with confidence. The spins lie 9.2 Å or more apart and hardly couple, so they would be paramagnetic at all but the lowest temperatures.", "The gap depends on the order: in r²SCAN+U+rVV10 and on the same k-points, another state, with opposed spins and no net moment, has a gap that is 0.08 eV wider."]}, "run_times": {"this_property": ["r²SCAN+U+rVV10 single point, 6 runs (30 atoms, spin-polarised): from 9 s (8 k-points) to 24 s (15 k-points) on 16 vCPUs, summing to 85 s.", "UppASD, classical Heisenberg Monte Carlo temperature scan with the model's ground state (1 spin and 6 couplings per cell, supercells of some thousands of spins): 53 s on 16 vCPUs (AMD EPYC).", "Together these used 37 vCPU-minutes."]}}